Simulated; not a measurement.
{"series": "A film of polar (Pca2₁) Hf₀.₅Zr₀.₅O₂ (001), 8 cation planes thick, at the polar bulk's lattice, between two like electrodes, with Ta in place of the metal of the electrode's first plane at the top face", "what_changes": "both electrodes", "about": "These values are gathered from the members' own records, and the series may have further members that aren't given here. A pair of members is compared in the methods that have both. The methods disagree on it if two put it in opposite orders, each by more than any stated margin, and it's otherwise too close to tell if one is within that margin. Signs are counted likewise. A percentage is null where the mean size is within the margin. Agreement between methods doesn't show that they're right.", "quantities": [{"quantity": "the electron barrier at the top electrode, with the polarisation pointing towards it, with HSE06's band edges, in eV", "methods_and_checks": ["Each is a shorted, periodic stack at 0 K, relaxed in r²SCAN+rVV10 in VASP from one domain, with interfaces that the learned potential PET-MAD proposed. The other methods are single points on that structure. The electrodes are strained onto the film, by amounts and in cells that can differ between members. An alloy is one ordered arrangement. A stack with an electrode of pure Fe, Co or Ni has collinear spin, and any other has no spin, even if it's magnetic. A barrier is the distance from the Fermi level to the film's band edge, extrapolated to its outermost cations along the straight line of the electrostatic potential at its middle's atoms, whose slope is the field. In a polar (001) fluorite that line is fitted with a tail from each face, which falls to 31% a plane, so its field is the one that the middle would have without the faces' distortions. The values with HSE06's edges are r²SCAN+rVV10's, moved by HSE06's shift of the edge in the film's bulk, so for one bulk their changes are r²SCAN+rVV10's own. These ideal interfaces miss our marks against measured ones, which are rough, oxidised and full of defects. Our 52 barriers with HSE06's edges are a mean of 0.6 eV (28%) off, counting three that we couldn't calculate as wholly wrong, and their changes between electrodes 0.47 eV (94%), with 71% of signs right. In GaN the Fermi level always came out too near the valence band, by up to 1.2 eV. In our own tests, HSE06 in the whole stack differed from its edges alone by a mean of 0.15 eV, and by up to 0.7 (25%). An electrode twice as thick moved two stacks' barriers by up to 0.07 eV (3%), and Quantum ESPRESSO matched VASP's PBEsol barriers to a mean of 0.01 eV (under 1%). Faces of nearly the same energy can have very different barriers, and the search can miss a lower one. Between HfO₂, Hf₀.₅Zr₀.₅O₂ and ZrO₂ on one electrode, beyond the usual shift between those films, 30% of the barriers differed by over 0.25 eV (14% of their mean), and the worst by 2.5 eV, which can reverse the change on switching. So such a difference may come from the face that was found, and not from the film or electrode."], "members": [{"member": "Mo(110)", "note": "Its cell has 79 Å², with an electrode strained by up to 3%. The film is reconstructed at the face that the polarisation points towards, which can move a barrier by several tenths of an eV.", "HSE06's edges on r²SCAN+rVV10's line-up": 1.63}, {"member": "Ti-ended TiN(111)", "note": "Its cell has 79 Å², with an electrode strained by up to 1%. The film is reconstructed at the face that the polarisation points towards, which can move a barrier by several tenths of an eV.", "HSE06's edges on r²SCAN+rVV10's line-up": 1.75}, {"member": "W(110)", "note": "Its cell has 79 Å², with an electrode strained by up to 2%.", "HSE06's edges on r²SCAN+rVV10's line-up": 1.83}]}, {"quantity": "the electron barrier at the top electrode, with the polarisation pointing towards it, in eV", "methods_and_checks": ["Each is a shorted, periodic stack at 0 K, relaxed in r²SCAN+rVV10 in VASP from one domain, with interfaces that the learned potential PET-MAD proposed. The other methods are single points on that structure. The electrodes are strained onto the film, by amounts and in cells that can differ between members. An alloy is one ordered arrangement. A stack with an electrode of pure Fe, Co or Ni has collinear spin, and any other has no spin, even if it's magnetic. A barrier is the distance from the Fermi level to the film's band edge, extrapolated to its outermost cations along the straight line of the electrostatic potential at its middle's atoms, whose slope is the field. In a polar (001) fluorite that line is fitted with a tail from each face, which falls to 31% a plane, so its field is the one that the middle would have without the faces' distortions. These ideal interfaces miss our marks against measured ones, which are rough, oxidised and full of defects. Our 52 barriers with HSE06's edges are a mean of 0.6 eV (28%) off, counting three that we couldn't calculate as wholly wrong, and their changes between electrodes 0.47 eV (94%), with 71% of signs right. In GaN the Fermi level always came out too near the valence band, by up to 1.2 eV. In our own tests, HSE06 in the whole stack differed from its edges alone by a mean of 0.15 eV, and by up to 0.7 (25%). An electrode twice as thick moved two stacks' barriers by up to 0.07 eV (3%), and Quantum ESPRESSO matched VASP's PBEsol barriers to a mean of 0.01 eV (under 1%). Faces of nearly the same energy can have very different barriers, and the search can miss a lower one. Between HfO₂, Hf₀.₅Zr₀.₅O₂ and ZrO₂ on one electrode, beyond the usual shift between those films, 30% of the barriers differed by over 0.25 eV (14% of their mean), and the worst by 2.5 eV, which can reverse the change on switching. So such a difference may come from the face that was found, and not from the film or electrode."], "members": [{"member": "Mo(110)", "note": "Its cell has 79 Å², with an electrode strained by up to 3%. The film is reconstructed at the face that the polarisation points towards, which can move a barrier by several tenths of an eV.", "r²SCAN+rVV10": 1.21, "PBEsol": 1.02, "LDA": 0.96, "RPBE": 1.07, "TASK": 1.47}, {"member": "Ti-ended TiN(111)", "note": "Its cell has 79 Å², with an electrode strained by up to 1%. The film is reconstructed at the face that the polarisation points towards, which can move a barrier by several tenths of an eV.", "r²SCAN+rVV10": 1.33, "PBEsol": 1.11, "LDA": 1.07, "RPBE": 1.17, "TASK": 1.62}, {"member": "W(110)", "note": "Its cell has 79 Å², with an electrode strained by up to 2%.", "r²SCAN+rVV10": 1.41, "PBEsol": 1.2, "LDA": 1.14, "RPBE": 1.26, "TASK": 1.69}], "agreement": {"margin": 0.05, "all methods": {"on_each_member's_sign": {"agree": 3, "disagree": 0}, "on_each_pair's_order": {"agree": 3, "disagree": 0}}, "PBEsol against r²SCAN+rVV10": {"on_each_member's_sign": {"agree": 3, "disagree": 0}, "on_each_pair's_order": {"agree": 3, "disagree": 0}, "mean_difference": -0.207, "mean_absolute_difference_as_percent_of_the_mean_size": 15.7, "mean_absolute_difference_in_changes_between_members_as_percent_of_their_mean_size": 15.0}, "LDA against r²SCAN+rVV10": {"on_each_member's_sign": {"agree": 3, "disagree": 0}, "on_each_pair's_order": {"agree": 3, "disagree": 0}, "mean_difference": -0.26, "mean_absolute_difference_as_percent_of_the_mean_size": 19.7, "mean_absolute_difference_in_changes_between_members_as_percent_of_their_mean_size": 10.0}, "RPBE against r²SCAN+rVV10": {"on_each_member's_sign": {"agree": 3, "disagree": 0}, "on_each_pair's_order": {"agree": 3, "disagree": 0}, "mean_difference": -0.15, "mean_absolute_difference_as_percent_of_the_mean_size": 11.4, "mean_absolute_difference_in_changes_between_members_as_percent_of_their_mean_size": 10.0}, "TASK against r²SCAN+rVV10": {"on_each_member's_sign": {"agree": 3, "disagree": 0}, "on_each_pair's_order": {"agree": 3, "disagree": 0}, "mean_difference": 0.277, "mean_absolute_difference_as_percent_of_the_mean_size": 21.0, "mean_absolute_difference_in_changes_between_members_as_percent_of_their_mean_size": 15.0}}}, {"quantity": "the electron barrier at the top electrode, with the polarisation pointing away from it, with HSE06's band edges, in eV", "methods_and_checks": ["Each is a shorted, periodic stack at 0 K, relaxed in r²SCAN+rVV10 in VASP from one domain, with interfaces that the learned potential PET-MAD proposed. The other methods are single points on that structure. The electrodes are strained onto the film, by amounts and in cells that can differ between members. An alloy is one ordered arrangement. A stack with an electrode of pure Fe, Co or Ni has collinear spin, and any other has no spin, even if it's magnetic. A barrier is the distance from the Fermi level to the film's band edge, extrapolated to its outermost cations along the straight line of the electrostatic potential at its middle's atoms, whose slope is the field. In a polar (001) fluorite that line is fitted with a tail from each face, which falls to 31% a plane, so its field is the one that the middle would have without the faces' distortions. The values with HSE06's edges are r²SCAN+rVV10's, moved by HSE06's shift of the edge in the film's bulk, so for one bulk their changes are r²SCAN+rVV10's own. These ideal interfaces miss our marks against measured ones, which are rough, oxidised and full of defects. Our 52 barriers with HSE06's edges are a mean of 0.6 eV (28%) off, counting three that we couldn't calculate as wholly wrong, and their changes between electrodes 0.47 eV (94%), with 71% of signs right. In GaN the Fermi level always came out too near the valence band, by up to 1.2 eV. In our own tests, HSE06 in the whole stack differed from its edges alone by a mean of 0.15 eV, and by up to 0.7 (25%). An electrode twice as thick moved two stacks' barriers by up to 0.07 eV (3%), and Quantum ESPRESSO matched VASP's PBEsol barriers to a mean of 0.01 eV (under 1%). Faces of nearly the same energy can have very different barriers, and the search can miss a lower one. Between HfO₂, Hf₀.₅Zr₀.₅O₂ and ZrO₂ on one electrode, beyond the usual shift between those films, 30% of the barriers differed by over 0.25 eV (14% of their mean), and the worst by 2.5 eV, which can reverse the change on switching. So such a difference may come from the face that was found, and not from the film or electrode."], "members": [{"member": "Mo(110)", "note": "Its cell has 79 Å², with an electrode strained by up to 3%. The film is reconstructed at the face that the polarisation points towards, which can move a barrier by several tenths of an eV.", "HSE06's edges on r²SCAN+rVV10's line-up": 1.72}, {"member": "Ti-ended TiN(111)", "note": "Its cell has 79 Å², with an electrode strained by up to 1%. The film is reconstructed at the face that the polarisation points towards, which can move a barrier by several tenths of an eV.", "HSE06's edges on r²SCAN+rVV10's line-up": 1.4}, {"member": "W(110)", "note": "Its cell has 79 Å², with an electrode strained by up to 2%.", "HSE06's edges on r²SCAN+rVV10's line-up": 1.79}]}, {"quantity": "the electron barrier at the top electrode, with the polarisation pointing away from it, in eV", "methods_and_checks": ["Each is a shorted, periodic stack at 0 K, relaxed in r²SCAN+rVV10 in VASP from one domain, with interfaces that the learned potential PET-MAD proposed. The other methods are single points on that structure. The electrodes are strained onto the film, by amounts and in cells that can differ between members. An alloy is one ordered arrangement. A stack with an electrode of pure Fe, Co or Ni has collinear spin, and any other has no spin, even if it's magnetic. A barrier is the distance from the Fermi level to the film's band edge, extrapolated to its outermost cations along the straight line of the electrostatic potential at its middle's atoms, whose slope is the field. In a polar (001) fluorite that line is fitted with a tail from each face, which falls to 31% a plane, so its field is the one that the middle would have without the faces' distortions. These ideal interfaces miss our marks against measured ones, which are rough, oxidised and full of defects. Our 52 barriers with HSE06's edges are a mean of 0.6 eV (28%) off, counting three that we couldn't calculate as wholly wrong, and their changes between electrodes 0.47 eV (94%), with 71% of signs right. In GaN the Fermi level always came out too near the valence band, by up to 1.2 eV. In our own tests, HSE06 in the whole stack differed from its edges alone by a mean of 0.15 eV, and by up to 0.7 (25%). An electrode twice as thick moved two stacks' barriers by up to 0.07 eV (3%), and Quantum ESPRESSO matched VASP's PBEsol barriers to a mean of 0.01 eV (under 1%). Faces of nearly the same energy can have very different barriers, and the search can miss a lower one. Between HfO₂, Hf₀.₅Zr₀.₅O₂ and ZrO₂ on one electrode, beyond the usual shift between those films, 30% of the barriers differed by over 0.25 eV (14% of their mean), and the worst by 2.5 eV, which can reverse the change on switching. So such a difference may come from the face that was found, and not from the film or electrode."], "members": [{"member": "Mo(110)", "note": "Its cell has 79 Å², with an electrode strained by up to 3%. The film is reconstructed at the face that the polarisation points towards, which can move a barrier by several tenths of an eV.", "r²SCAN+rVV10": 1.3, "PBEsol": 1.09, "LDA": 1.04, "RPBE": 1.14, "TASK": 1.57}, {"member": "Ti-ended TiN(111)", "note": "Its cell has 79 Å², with an electrode strained by up to 1%. The film is reconstructed at the face that the polarisation points towards, which can move a barrier by several tenths of an eV.", "r²SCAN+rVV10": 0.98, "PBEsol": 0.82, "LDA": 0.79, "RPBE": 0.86, "TASK": 1.22}, {"member": "W(110)", "note": "Its cell has 79 Å², with an electrode strained by up to 2%.", "r²SCAN+rVV10": 1.37, "PBEsol": 1.14, "LDA": 1.1, "RPBE": 1.2, "TASK": 1.65}], "agreement": {"margin": 0.05, "all methods": {"on_each_member's_sign": {"agree": 3, "disagree": 0}, "on_each_pair's_order": {"agree": 2, "disagree": 0, "too_close_to_tell": 1}}, "PBEsol against r²SCAN+rVV10": {"on_each_member's_sign": {"agree": 3, "disagree": 0}, "on_each_pair's_order": {"agree": 2, "disagree": 0, "too_close_to_tell": 1}, "mean_difference": -0.2, "mean_absolute_difference_as_percent_of_the_mean_size": 16.4, "mean_absolute_difference_in_changes_between_members_as_percent_of_their_mean_size": 17.9}, "LDA against r²SCAN+rVV10": {"on_each_member's_sign": {"agree": 3, "disagree": 0}, "on_each_pair's_order": {"agree": 3, "disagree": 0}, "mean_difference": -0.24, "mean_absolute_difference_as_percent_of_the_mean_size": 19.7, "mean_absolute_difference_in_changes_between_members_as_percent_of_their_mean_size": 20.5}, "RPBE against r²SCAN+rVV10": {"on_each_member's_sign": {"agree": 3, "disagree": 0}, "on_each_pair's_order": {"agree": 3, "disagree": 0}, "mean_difference": -0.15, "mean_absolute_difference_as_percent_of_the_mean_size": 12.3, "mean_absolute_difference_in_changes_between_members_as_percent_of_their_mean_size": 12.8}, "TASK against r²SCAN+rVV10": {"on_each_member's_sign": {"agree": 3, "disagree": 0}, "on_each_pair's_order": {"agree": 3, "disagree": 0}, "mean_difference": 0.263, "mean_absolute_difference_as_percent_of_the_mean_size": 21.6, "mean_absolute_difference_in_changes_between_members_as_percent_of_their_mean_size": 10.3}}}, {"quantity": "the upward polarisation in the film's middle, as a share of the bulk's at the same strain, after relaxing from the upward state", "methods_and_checks": ["Each is a shorted, periodic stack at 0 K, relaxed in r²SCAN+rVV10 in VASP from one domain, with interfaces that the learned potential PET-MAD proposed. The other methods are single points on that structure. The electrodes are strained onto the film, by amounts and in cells that can differ between members. An alloy is one ordered arrangement. A stack with an electrode of pure Fe, Co or Ni has collinear spin, and any other has no spin, even if it's magnetic. The barriers' changes on switching also miss our mark. Eight are a mean of 0.7 eV (130%) from measured ones, which is worse than guessing no change. SrRuO₃'s screening length on BaTiO₃ is 2.1 and 3.4 times two measured ones. An electrode twice as thick moved two stacks' changes by 0.05 eV (14 and 10%). Faces of nearly the same energy can have very different barriers, and the search can miss a lower one. Between HfO₂, Hf₀.₅Zr₀.₅O₂ and ZrO₂ on one electrode, beyond the usual shift between those films, 30% of the barriers differed by over 0.25 eV (14% of their mean), and the worst by 2.5 eV, which can reverse the change on switching. So such a difference may come from the face that was found, and not from the film or electrode."], "members": [{"member": "Mo(110)", "note": "Its cell has 79 Å², with an electrode strained by up to 3%. The film is reconstructed at the face that the polarisation points towards, which can move a barrier by several tenths of an eV.", "r²SCAN+rVV10": 0.94}, {"member": "Ti-ended TiN(111)", "note": "Its cell has 79 Å², with an electrode strained by up to 1%. The film is reconstructed at the face that the polarisation points towards, which can move a barrier by several tenths of an eV.", "r²SCAN+rVV10": 1.06}, {"member": "W(110)", "note": "Its cell has 79 Å², with an electrode strained by up to 2%.", "r²SCAN+rVV10": 0.98}]}, {"quantity": "the downward polarisation in the film's middle, as a share of the bulk's at the same strain, after relaxing from the downward state", "methods_and_checks": ["Each is a shorted, periodic stack at 0 K, relaxed in r²SCAN+rVV10 in VASP from one domain, with interfaces that the learned potential PET-MAD proposed. The other methods are single points on that structure. The electrodes are strained onto the film, by amounts and in cells that can differ between members. An alloy is one ordered arrangement. A stack with an electrode of pure Fe, Co or Ni has collinear spin, and any other has no spin, even if it's magnetic. The barriers' changes on switching also miss our mark. Eight are a mean of 0.7 eV (130%) from measured ones, which is worse than guessing no change. SrRuO₃'s screening length on BaTiO₃ is 2.1 and 3.4 times two measured ones. An electrode twice as thick moved two stacks' changes by 0.05 eV (14 and 10%). Faces of nearly the same energy can have very different barriers, and the search can miss a lower one. Between HfO₂, Hf₀.₅Zr₀.₅O₂ and ZrO₂ on one electrode, beyond the usual shift between those films, 30% of the barriers differed by over 0.25 eV (14% of their mean), and the worst by 2.5 eV, which can reverse the change on switching. So such a difference may come from the face that was found, and not from the film or electrode."], "members": [{"member": "Mo(110)", "note": "Its cell has 79 Å², with an electrode strained by up to 3%. The film is reconstructed at the face that the polarisation points towards, which can move a barrier by several tenths of an eV.", "r²SCAN+rVV10": 1.02}, {"member": "Ti-ended TiN(111)", "note": "Its cell has 79 Å², with an electrode strained by up to 1%. The film is reconstructed at the face that the polarisation points towards, which can move a barrier by several tenths of an eV.", "r²SCAN+rVV10": 0.89}, {"member": "W(110)", "note": "Its cell has 79 Å², with an electrode strained by up to 2%.", "r²SCAN+rVV10": 1.1}]}, {"quantity": "the top electrode's electron barrier with the polarisation pointing away from it, less that with it pointing towards it, in eV", "methods_and_checks": ["Each is a shorted, periodic stack at 0 K, relaxed in r²SCAN+rVV10 in VASP from one domain, with interfaces that the learned potential PET-MAD proposed. The other methods are single points on that structure. The electrodes are strained onto the film, by amounts and in cells that can differ between members. An alloy is one ordered arrangement. A stack with an electrode of pure Fe, Co or Ni has collinear spin, and any other has no spin, even if it's magnetic. A barrier is the distance from the Fermi level to the film's band edge, extrapolated to its outermost cations along the straight line of the electrostatic potential at its middle's atoms, whose slope is the field. In a polar (001) fluorite that line is fitted with a tail from each face, which falls to 31% a plane, so its field is the one that the middle would have without the faces' distortions. A cubic electrode on a perovskite starts from one registry in both polarities, and otherwise each polarity has its own lowest interfaces. A change in their bonding can outweigh the imperfect screening, and reverse the sign. The barriers' changes on switching also miss our mark. Eight are a mean of 0.7 eV (130%) from measured ones, which is worse than guessing no change. SrRuO₃'s screening length on BaTiO₃ is 2.1 and 3.4 times two measured ones. An electrode twice as thick moved two stacks' changes by 0.05 eV (14 and 10%). Faces of nearly the same energy can have very different barriers, and the search can miss a lower one. Between HfO₂, Hf₀.₅Zr₀.₅O₂ and ZrO₂ on one electrode, beyond the usual shift between those films, 30% of the barriers differed by over 0.25 eV (14% of their mean), and the worst by 2.5 eV, which can reverse the change on switching. So such a difference may come from the face that was found, and not from the film or electrode."], "members": [{"member": "Mo(110)", "note": "Its cell has 79 Å², with an electrode strained by up to 3%. The film is reconstructed at the face that the polarisation points towards, which can move a barrier by several tenths of an eV.", "r²SCAN+rVV10": 0.09, "PBEsol": 0.08, "LDA": 0.08, "RPBE": 0.07, "TASK": 0.1}, {"member": "Ti-ended TiN(111)", "note": "Its cell has 79 Å², with an electrode strained by up to 1%. The film is reconstructed at the face that the polarisation points towards, which can move a barrier by several tenths of an eV.", "r²SCAN+rVV10": -0.35, "PBEsol": -0.29, "LDA": -0.28, "RPBE": -0.31, "TASK": -0.41}, {"member": "W(110)", "note": "Its cell has 79 Å², with an electrode strained by up to 2%.", "r²SCAN+rVV10": -0.04, "PBEsol": -0.05, "LDA": -0.04, "RPBE": -0.07, "TASK": -0.04}], "agreement": {"margin": 0.05, "all methods": {"on_each_member's_sign": {"agree": 2, "disagree": 0, "too_close_to_tell": 1}, "on_each_pair's_order": {"agree": 3, "disagree": 0}}, "PBEsol against r²SCAN+rVV10": {"on_each_member's_sign": {"agree": 2, "disagree": 0, "too_close_to_tell": 1}, "on_each_pair's_order": {"agree": 3, "disagree": 0}, "mean_difference": 0.0133, "mean_absolute_difference_as_percent_of_the_mean_size": 16.7, "mean_absolute_difference_in_changes_between_members_as_percent_of_their_mean_size": 15.9}, "LDA against r²SCAN+rVV10": {"on_each_member's_sign": {"agree": 2, "disagree": 0, "too_close_to_tell": 1}, "on_each_pair's_order": {"agree": 3, "disagree": 0}, "mean_difference": 0.02, "mean_absolute_difference_as_percent_of_the_mean_size": 16.7, "mean_absolute_difference_in_changes_between_members_as_percent_of_their_mean_size": 18.2}, "RPBE against r²SCAN+rVV10": {"on_each_member's_sign": {"agree": 2, "disagree": 0, "too_close_to_tell": 1}, "on_each_pair's_order": {"agree": 3, "disagree": 0}, "mean_difference": -0.00333, "mean_absolute_difference_as_percent_of_the_mean_size": 18.7, "mean_absolute_difference_in_changes_between_members_as_percent_of_their_mean_size": 15.9}, "TASK against r²SCAN+rVV10": {"on_each_member's_sign": {"agree": 2, "disagree": 0, "too_close_to_tell": 1}, "on_each_pair's_order": {"agree": 3, "disagree": 0}, "mean_difference": -0.0167, "mean_absolute_difference_as_percent_of_the_mean_size": 14.6, "mean_absolute_difference_in_changes_between_members_as_percent_of_their_mean_size": 15.9}}}, {"quantity": "the top electrode's effective screening length, in Å", "methods_and_checks": ["Each is a shorted, periodic stack at 0 K, relaxed in r²SCAN+rVV10 in VASP from one domain, with interfaces that the learned potential PET-MAD proposed. The other methods are single points on that structure. The electrodes are strained onto the film, by amounts and in cells that can differ between members. An alloy is one ordered arrangement. A stack with an electrode of pure Fe, Co or Ni has collinear spin, and any other has no spin, even if it's magnetic. A barrier is the distance from the Fermi level to the film's band edge, extrapolated to its outermost cations along the straight line of the electrostatic potential at its middle's atoms, whose slope is the field. In a polar (001) fluorite that line is fitted with a tail from each face, which falls to 31% a plane, so its field is the one that the middle would have without the faces' distortions. The effective screening length is ε₀ times the barrier's change on switching, over the displacement field's. A cubic electrode on a perovskite starts from one registry in both polarities, and otherwise each polarity has its own lowest interfaces. A change in their bonding can outweigh the imperfect screening, and reverse the sign. The barriers' changes on switching also miss our mark. Eight are a mean of 0.7 eV (130%) from measured ones, which is worse than guessing no change. SrRuO₃'s screening length on BaTiO₃ is 2.1 and 3.4 times two measured ones. An electrode twice as thick moved two stacks' changes by 0.05 eV (14 and 10%). Faces of nearly the same energy can have very different barriers, and the search can miss a lower one. Between HfO₂, Hf₀.₅Zr₀.₅O₂ and ZrO₂ on one electrode, beyond the usual shift between those films, 30% of the barriers differed by over 0.25 eV (14% of their mean), and the worst by 2.5 eV, which can reverse the change on switching. So such a difference may come from the face that was found, and not from the film or electrode."], "members": [{"member": "Mo(110)", "note": "Its cell has 79 Å², with an electrode strained by up to 3%. The film is reconstructed at the face that the polarisation points towards, which can move a barrier by several tenths of an eV.", "r²SCAN+rVV10": 0.007}, {"member": "Ti-ended TiN(111)", "note": "Its cell has 79 Å², with an electrode strained by up to 1%. The film is reconstructed at the face that the polarisation points towards, which can move a barrier by several tenths of an eV.", "r²SCAN+rVV10": -0.029}, {"member": "W(110)", "note": "Its cell has 79 Å², with an electrode strained by up to 2%.", "r²SCAN+rVV10": -0.003}]}, {"quantity": "the built-in voltage, as the top's electron barrier less the bottom's at no displacement field, in V", "methods_and_checks": ["Each is a shorted, periodic stack at 0 K, relaxed in r²SCAN+rVV10 in VASP from one domain, with interfaces that the learned potential PET-MAD proposed. The other methods are single points on that structure. The electrodes are strained onto the film, by amounts and in cells that can differ between members. An alloy is one ordered arrangement. A stack with an electrode of pure Fe, Co or Ni has collinear spin, and any other has no spin, even if it's magnetic. A barrier is the distance from the Fermi level to the film's band edge, extrapolated to its outermost cations along the straight line of the electrostatic potential at its middle's atoms, whose slope is the field. In a polar (001) fluorite that line is fitted with a tail from each face, which falls to 31% a plane, so its field is the one that the middle would have without the faces' distortions. The four built-in voltages that we checked against measurements were a mean of 1.3 V (about 190%) off, and two had the wrong sign. Faces of nearly the same energy can have very different barriers, and the search can miss a lower one. Between HfO₂, Hf₀.₅Zr₀.₅O₂ and ZrO₂ on one electrode, beyond the usual shift between those films, 30% of the barriers differed by over 0.25 eV (14% of their mean), and the worst by 2.5 eV, which can reverse the change on switching. So such a difference may come from the face that was found, and not from the film or electrode."], "members": [{"member": "Mo(110)", "note": "Its cell has 79 Å², with an electrode strained by up to 3%. The film is reconstructed at the face that the polarisation points towards, which can move a barrier by several tenths of an eV.", "r²SCAN+rVV10": -0.27, "PBEsol": -0.24, "LDA": -0.24, "RPBE": -0.26, "TASK": -0.32}, {"member": "Ti-ended TiN(111)", "note": "Its cell has 79 Å², with an electrode strained by up to 1%. The film is reconstructed at the face that the polarisation points towards, which can move a barrier by several tenths of an eV.", "r²SCAN+rVV10": 0.49, "PBEsol": 0.43, "LDA": 0.42, "RPBE": 0.45, "TASK": 0.59}, {"member": "W(110)", "note": "Its cell has 79 Å², with an electrode strained by up to 2%.", "r²SCAN+rVV10": -0.36, "PBEsol": -0.3, "LDA": -0.3, "RPBE": -0.33, "TASK": -0.41}], "agreement": {"margin": 0.05, "all methods": {"on_each_member's_sign": {"agree": 3, "disagree": 0}, "on_each_pair's_order": {"agree": 3, "disagree": 0}}, "PBEsol against r²SCAN+rVV10": {"on_each_member's_sign": {"agree": 3, "disagree": 0}, "on_each_pair's_order": {"agree": 3, "disagree": 0}, "mean_difference": 0.01, "mean_absolute_difference_as_percent_of_the_mean_size": 13.4, "mean_absolute_difference_in_changes_between_members_as_percent_of_their_mean_size": 14.1}, "LDA against r²SCAN+rVV10": {"on_each_member's_sign": {"agree": 3, "disagree": 0}, "on_each_pair's_order": {"agree": 3, "disagree": 0}, "mean_difference": 0.00667, "mean_absolute_difference_as_percent_of_the_mean_size": 14.3, "mean_absolute_difference_in_changes_between_members_as_percent_of_their_mean_size": 15.3}, "RPBE against r²SCAN+rVV10": {"on_each_member's_sign": {"agree": 3, "disagree": 0}, "on_each_pair's_order": {"agree": 3, "disagree": 0}, "mean_difference": 0.0, "mean_absolute_difference_as_percent_of_the_mean_size": 7.1, "mean_absolute_difference_in_changes_between_members_as_percent_of_their_mean_size": 8.2}, "TASK against r²SCAN+rVV10": {"on_each_member's_sign": {"agree": 3, "disagree": 0}, "on_each_pair's_order": {"agree": 3, "disagree": 0}, "mean_difference": 0.0, "mean_absolute_difference_as_percent_of_the_mean_size": 17.9, "mean_absolute_difference_in_changes_between_members_as_percent_of_their_mean_size": 17.6}}}, {"quantity": "the energy polarised upwards less downwards, in J/m²", "methods_and_checks": ["Each is a shorted, periodic stack at 0 K, relaxed in r²SCAN+rVV10 in VASP from one domain, with interfaces that the learned potential PET-MAD proposed. The other methods are single points on that structure. The electrodes are strained onto the film, by amounts and in cells that can differ between members. An alloy is one ordered arrangement. A stack with an electrode of pure Fe, Co or Ni has collinear spin, and any other has no spin, even if it's magnetic. These energies have no measured values to be checked against. Faces of nearly the same energy can have very different barriers, and the search can miss a lower one. Between HfO₂, Hf₀.₅Zr₀.₅O₂ and ZrO₂ on one electrode, beyond the usual shift between those films, 30% of the barriers differed by over 0.25 eV (14% of their mean), and the worst by 2.5 eV, which can reverse the change on switching. So such a difference may come from the face that was found, and not from the film or electrode."], "members": [{"member": "Mo(110)", "note": "Its cell has 79 Å², with an electrode strained by up to 3%. The film is reconstructed at the face that the polarisation points towards, which can move a barrier by several tenths of an eV.", "r²SCAN+rVV10": 0.36, "PBEsol": 0.31, "LDA": 0.3, "RPBE": 0.31}, {"member": "Ti-ended TiN(111)", "note": "Its cell has 79 Å², with an electrode strained by up to 1%. The film is reconstructed at the face that the polarisation points towards, which can move a barrier by several tenths of an eV.", "r²SCAN+rVV10": -0.29, "PBEsol": -0.19, "LDA": -0.1, "RPBE": -0.34}, {"member": "W(110)", "note": "Its cell has 79 Å², with an electrode strained by up to 2%.", "r²SCAN+rVV10": 0.62, "PBEsol": 0.55, "LDA": 0.55, "RPBE": 0.55}], "agreement": {"margin": 0.03, "all methods": {"on_each_member's_sign": {"agree": 3, "disagree": 0}, "on_each_pair's_order": {"agree": 3, "disagree": 0}}, "PBEsol against r²SCAN+rVV10": {"on_each_member's_sign": {"agree": 3, "disagree": 0}, "on_each_pair's_order": {"agree": 3, "disagree": 0}, "mean_difference": -0.00667, "mean_absolute_difference_as_percent_of_the_mean_size": 17.3, "mean_absolute_difference_in_changes_between_members_as_percent_of_their_mean_size": 18.7}, "LDA against r²SCAN+rVV10": {"on_each_member's_sign": {"agree": 3, "disagree": 0}, "on_each_pair's_order": {"agree": 3, "disagree": 0}, "mean_difference": 0.02, "mean_absolute_difference_as_percent_of_the_mean_size": 25.2, "mean_absolute_difference_in_changes_between_members_as_percent_of_their_mean_size": 28.6}, "RPBE against r²SCAN+rVV10": {"on_each_member's_sign": {"agree": 3, "disagree": 0}, "on_each_pair's_order": {"agree": 3, "disagree": 0}, "mean_difference": -0.0567, "mean_absolute_difference_as_percent_of_the_mean_size": 13.4, "mean_absolute_difference_in_changes_between_members_as_percent_of_their_mean_size": 2.2}}}]}